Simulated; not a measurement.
{"formula": "Ag3BO3", "space_group": "R-3c", "property": "elastic stiffness", "method": {"name": "r²SCAN, from the stresses under strains of about 1% with the atoms relaxed, at 0 K", "program": "dft", "known_error": "In our tests of r²SCAN on semiconductors and insulators without moments, the bulk modulus was typically 6% from the measured one (167 crystals), and the shear modulus 4%, mostly too high (57)."}, "notes": ["The constants are the independent ones, in Voigt's notation, with x along a and y in the plane of a and b.", "The first three moduli are a polycrystal's, as Hill's means of Reuss's and Voigt's bounds, and they give the sound speeds and the Debye temperature. The hydrostatic bulk modulus is a single crystal's, in the limit of zero pressure. The minimum conductivity is Cahill's estimate of what vibrations alone would carry in the same solid fully disordered, at high temperature, and isn't the crystal's.", "An elastically stable crystal can still have unstable vibrations.", "The remaining notes are on the crystal's structure and ground state.", "r²SCAN puts Cu's and Ag's filled d levels too high, so such a compound's gap is typically 0.8 to 1.5 eV too narrow, and can close."], "caution": "Some of these results are doubtful; see the notes after them.", "structure": {"cell": {"a": 9.93, "c": 13.399}, "sites": [["Ag", "36f", 0.0025, 0.4945, 0.1232], ["B", "12c", 0, 0, 0.1252], ["O", "36f", 0.0093, 0.143, 0.1247]], "relaxed_in": "r²SCAN", "starting_structure": "a measured one from the Crystallography Open Database"}, "values": {"bulk_modulus_GPa": 79.2, "shear_modulus_GPa": 11.4, "young_modulus_GPa": 32.6, "poisson_ratio": 0.43, "elastically_stable": true, "elastic_constants_GPa": {"C11": 159, "C12": 116, "C13": 83.2, "C33": 63.8, "C44": 13.9, "C14": -13.5}, "density_g_per_cm3": 6.66, "hydrostatic_bulk_modulus_GPa": 53.1, "bulk_modulus_bounds_GPa": [53.1, 105], "shear_modulus_bounds_GPa": [6.4, 16.4], "universal_anisotropy_index": 8.9, "bulk_over_shear_modulus": 6.95, "young_moduli_along_x_y_z_GPa": [25.6, 25.6, 13.6], "linear_compressibilities_along_x_y_z_per_TPa": [-5.19, -5.19, 29.2], "longitudinal_sound_speed_km_per_s": 3.76, "transverse_sound_speed_km_per_s": 1.31, "mean_sound_speed_km_per_s": 1.49, "debye_temperature_K": 185, "minimum_lattice_thermal_conductivity_W_per_m_K": 0.62}, "ground_state": {"method": "r²SCAN", "program": "dft", "energy_above_hull_meV_per_atom": 0, "magnetic_order": "none"}, "notes_on_the_results": {"notes": ["The crystal is so anisotropic that its polycrystal's moduli are only a rough guide."]}, "run_times": {"this_property": ["r²SCAN relaxation in a fixed cell for the elastic constants, 5 runs (28 atoms, 54 k-points): from 13 s (3 steps) to 31 s (6 steps) on 16 vCPUs (AMD EPYC), summing to 2.1 min."]}}